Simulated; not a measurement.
{"formula": "Ca2Ag3Al5", "space_group": "P-4m2", "property": "optical response and colour of a metal", "method": {"name": "r²SCAN", "program": "dft", "known_error": "In our tests on 21 metals, its reflectance near 633 nm missed the measured one by 4 percentage points in the median, but by 19 to 28 in copper, TiN and AuAl₂, and in an earlier test by 38 in VN."}, "notes": ["The spectrum is that of independent particles, without local fields or spin–orbit coupling. The free electrons' damping isn't calculated, but taken as 0.1 eV. The transitions between bands are smeared by 0.1 eV, and their lifetimes, which would smooth peaks and dips, are left out.", "A reflectance is a flat surface's at normal incidence, and the colour is that of its mirror reflection in daylight. They and ε are means over polarisations. The film is free-standing and has that mean ε, and the sunlight is AM1.5G. The sphere is far smaller than the wavelength, and a value for a range is a mean over photon energy.", "r²SCAN puts the filled d bands of Ag too high, so any transitions from them begin too low, in a true metal by some tenths of an eV.", "The lowest plasmon is taken as the first energy at which ε₁ rises through zero with an ε₂ under 2, or under 5 if that zero is sharp. The strongest peak of energy loss can lie far higher. Over 8 eV ε₁ often grazes zero, so the plasmon can be many eV wide, and another zero could have counted. Its energy hasn't been tested against measurement."], "structure": {"cell": {"a": 4.135, "c": 12.16}, "sites": [["Ca", "2g", 0, 0.5, 0.2477], ["Ag", "1a", 0, 0, 0], ["Ag", "2g", 0, 0.5, 0.8495], ["Al", "1b", 0.5, 0.5, 0], ["Al", "1c", 0.5, 0.5, 0.5], ["Al", "1d", 0, 0, 0.5], ["Al", "2g", 0, 0.5, 0.6393]], "relaxed_in": "r²SCAN", "starting_structure": "a calculated one from the Alexandria database"}, "values": {"unscreened_plasma_energy_of_free_electrons_eV": 5.22, "least_unscreened_plasma_energy_over_polarisations_eV": 3.95, "polarisation_of_plasmon_and_onset": "across c", "lowest_plasmon_eV": 11.73, "interband_onset_eV": null, "reflectance_percent": {"450 nm": 67, "550 nm": 62, "633 nm": 63, "650 nm": 62}, "permittivity_at_633_nm": {"ε1": -6.5, "ε2": 28}, "interband_ε2": {"0.5 eV": 70, "0.75 eV": 38, "1 eV": 25, "1.25 eV": 16, "1.5 eV": 15, "2 eV": 26, "3 eV": 10, "5 eV": 3.6}, "plasmonic_quality_−ε1/ε2_at_633_nm": 0.24, "colour_CIELAB": {"L*": 83, "a*": 2, "b*": -3, "C*": 3}, "sunlight_absorbed_by_an_opaque_piece_percent": 34, "daylight_through_a_10_nm_film_percent": 19, "width_of_hyperbolic_range_eV": 0.0, "absorption_of_a_small_sphere_in_water_um2_per_um3": {"400 to 700 nm": 14, "700 to 1350 nm": 6.2}, "mean_interband_ε2_from_800_to_2500_nm": 29}, "ground_state": {"method": "r²SCAN", "program": "dft", "energy_above_hull_meV_per_atom": 101, "magnetic_order": "none"}, "notes_on_the_results": {"notes": ["The free electrons' plasma energy is 5.22 eV (5.7 across c and 4.0 along c). The plasmon is given for light polarised across c, where the crystal conducts best. That polarisation's ε₁ first rises through zero at 1.62 eV, but with an ε₂ of 12 that is too damped to count as a plasmon. The lowest zero that is sharp, or has little loss, is the plasmon at 11.73 eV.", "Up to 8 eV, the mean ε₂ of the transitions between bands has a local peak of 30 at 1.9 eV. For light polarised across c, the ε₂ of the transitions between bands is already over 1 at 0.3 eV, the lowest energy that is looked at, so no onset is given. A clear window, in which it stays under 1 just above the plasmon, is looked for only where the plasmon lies under 5 eV.", "Between 0.5 and 5 eV, a small sphere of it in water absorbs with its most prominent peak at 1.56 eV, where its cross-section for each volume is 12 μm² per μm³ and ε is −3.7 + 12i for the polarisation that absorbs most. By 5 eV that cross-section has risen further, to 146. The sphere's plasmon needs ε₁ near −3.5 and a small ε₂.", "From 1.31 eV to 1.61 eV, ε₁ is negative for one polarisation and positive for another. But to count as hyperbolic it has to be larger in size than ε₂ in both, and no such range is 0.05 eV wide. Within that stretch it comes nearest at 1.44 eV, where ε is −10 + 12i across c and 5.5 + 23i along c."]}, "run_times": {"this_property": ["r²SCAN single point with independent-particle optics (10 atoms, 288 k-points, 119 bands, k·p interpolation between the k-points): 2.4 min on 4 vCPUs (Intel Xeon)."]}}